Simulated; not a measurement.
{"material": "amorphous Ta₇₃Hf₂₁Lu₆ oxide", "family": "amorphous high-κ oxides", "design": {"base": "Ta", "second": "Hf", "second_percent": 21, "third": "Lu", "third_percent": 6, "fourth": null, "fourth_percent": 0, "nitrogen": 0}, "nominal_atomic_percent": {"Hf": 6.3, "Lu": 1.8, "O": 70.01, "Ta": 21.89}, "method": "One cell of this glass, which learned potentials quenched from the melt and DFT then relaxed. One cell's values scatter about the glass's. Springs kept the hot anions from pairing. So fast a quench leaves more disorder than a real glass has, and the composition may really crystallise or unmix. VASP then calculated the cells in r²SCAN+rVV10 at one k-point, without spin. A cell counts as relaxed if no force is over 0.15 eV/Å. A learned potential proposes how the ions follow a strain or a field, and directions in which it slides are pinned. That can leave one cell's modulus a fifth too high. The moduli are Voigt's averages, an upper bound. Neighbours are counted within 1.32 times the cation's usual distance to its three nearest anions, and their means are over the cations. The mean bond length averages each kind of bond's median. The formation energy is from the elements' crystals and molecules, whose runs had their own cutoff and k-meshes, with no correction. The electrons' responses are plain r²SCAN's. The spectrum is of independent electrons on a finer mesh, with the empty bands raised by HSE06's shift. Tauc's line is fitted where α is 30,000 to 200,000 per cm, and no gap is given where it ends well below the cells' lowest transitions. The index is at 633 nm, from ε∞ in a finite field, with that spectrum's dispersion.", "check_against_measurements": {"summary": "Against measurements on dense films and bulk glasses of oxides and oxynitrides, this method's mean error, and its root-mean-square error in a change, were: density 1% low and 5% (45 cases); Young's modulus 18% low and 21% (29 cases); index 1% high and 3% (34 cases); dielectric constant κ 3% low and 37% (76 cases); Tauc gap 13% low and 23% (31 cases, and 1 with no value). Over amorphous materials of all sorts, they were 1% high and 2% for 50 bond lengths, and 1% high and 13% for 53 coordination numbers. No formation energy or thermal conductivity was compared.", "properties": {"density": {"bar": "met", "least_change_taken_as_resolved": "12%"}, "Young's modulus": {"bar": "missed, with an error in a change of 21% (23% among films), against a bar of 11% and 64% for predicting no change", "least_change_taken_as_resolved": "26%"}, "refractive index": {"bar": "missed, with an error in a change of 4.1% among films, against a bar of 3.5% and 19% for predicting no change", "least_change_taken_as_resolved": "7%"}, "dielectric constant κ": {"bar": "missed, with an error in a change of 37% (45% among films), against a bar of 15% and 90% for predicting no change", "least_change_taken_as_resolved": "57%"}, "Tauc gap": {"bar": "missed, with an error in a change of 23%, against a bar of 9% and 39% for predicting no change", "least_change_taken_as_resolved": "26%"}, "mean bond length": {"bar": "missed, with an error in a change of 2.7% among films, against a bar of 2% and 22% for predicting no change", "least_change_taken_as_resolved": "4%"}, "mean coordination number": {"bar": "missed, with an error in a change of 13% (15% among films), against a bar of 10% and 69% for predicting no change", "least_change_taken_as_resolved": "17%"}}}, "atoms_in_the_cell": {"Hf": 7, "Lu": 2, "O": 72, "Ta": 22}, "density_g_per_cm3": 8.103, "youngs_modulus_gpa": 94.214, "mean_coordination": 5.903, "mean_bond_length_angstrom": 2.022, "formation_energy_ev_per_atom": -3.208, "static_dielectric_constant": 18.597, "refractive_index": 2.098, "tauc_gap_ev": 4.753, "bulk_modulus_gpa": 58.723, "shear_modulus_gpa": 38.218, "electronic_dielectric_constant": 4.236, "hse06_gap_between_levels_at_gamma_ev": 4.666, "failures": [], "structure_from_the_learned_potential": {"cubic_cell_side_angstrom": 11.243, "positions_angstrom": {"Hf": [[0.629, 4.527, 0.936], [10.931, 6.494, 9.229], [9.557, 7.442, 1.369], [5.841, 4.181, 4.389], [9.698, 11.227, 9.52], [2.78, 6.532, 10.233], [9.208, 8.75, 7.524]], "Lu": [[4.965, 7.946, 7.739], [1.574, 8.132, 6.938]], "O": [[8.912, 9.33, 1.301], [5.918, 0.506, 6.003], [10.997, 10.288, 10.772], [1.02, 7.686, 10.673], [4.791, 3.272, 0.496], [2.174, 10.129, 7.646], [3.878, 7.076, 0.563], [5.704, 1.088, 1.427], [10.357, 5.442, 5.354], [1.67, 2.892, 10.681], [2.979, 8.069, 3.268], [11.101, 8.313, 8.356], [7.33, 2.717, 4.888], [0.343, 0.948, 9.189], [10.598, 3.007, 0.825], [2.165, 4.258, 2.112], [2.233, 10.131, 1.796], [9.173, 6.728, 8.217], [3.564, 7.844, 5.987], [10.414, 3.08, 6.127], [8.542, 7.475, 5.944], [8.177, 0.187, 10.871], [1.792, 4.086, 5.002], [2.638, 9.719, 10.379], [9.569, 10.8, 7.559], [4.701, 2.737, 8.819], [10.118, 4.351, 9.237], [3.011, 1.44, 2.114], [4.363, 3.2, 3.535], [5.836, 8.83, 5.235], [7.117, 2.286, 8.118], [1.135, 3.282, 7.882], [3.614, 0.962, 10.306], [7.429, 3.411, 10.822], [11.09, 10.262, 3.932], [0.771, 5.986, 7.36], [2.215, 10.014, 4.948], [0.726, 7.602, 4.403], [7.37, 5.462, 9.141], [5.804, 7.695, 10.022], [0.225, 8.542, 1.831], [3.002, 7.472, 8.554], [0.413, 0.562, 6.229], [7.405, 7.348, 0.586], [0.632, 2.252, 3.178], [5.639, 7.876, 2.66], [4.939, 9.99, 8.594], [10.148, 0.372, 1.81], [4.774, 5.873, 4.314], [1.026, 5.334, 10.364], [9.461, 2.069, 9.409], [10.802, 5.897, 1.709], [10.56, 8.893, 5.937], [4.979, 9.795, 0.767], [7.166, 7.941, 7.895], [9.586, 1.198, 4.377], [8.653, 9.096, 9.53], [7.592, 5.272, 5.09], [9.108, 7.342, 3.318], [5.739, 6.068, 6.949], [2.71, 1.565, 4.911], [3.63, 0.911, 7.413], [7.289, 10.76, 3.025], [8.364, 4.271, 7.173], [8.145, 1.905, 1.875], [9.515, 6.776, 10.688], [6.626, 4.151, 2.459], [5.101, 3.367, 6.15], [3.53, 4.787, 9.836], [4.731, 10.762, 3.566], [8.259, 10.231, 5.472], [9.492, 3.763, 3.406]], "Ta": [[6.52, 10.499, 4.73], [5.442, 1.984, 7.228], [2.231, 0.257, 6.093], [1.138, 9.379, 0.235], [4.477, 7.66, 4.308], [3.406, 10.811, 9.016], [2.549, 2.877, 3.384], [7.546, 6.068, 6.996], [8.836, 3.714, 5.165], [8.393, 11.076, 1.451], [3.65, 2.97, 10.341], [0.579, 4.342, 6.334], [5.486, 7.995, 0.802], [10.161, 2.171, 2.524], [7.745, 7.372, 9.822], [10.108, 7.238, 4.821], [0.206, 2.757, 9.425], [1.359, 9.143, 3.352], [8.224, 3.589, 9.07], [6.596, 2.85, 1.187], [4.228, 0.017, 1.892], [10.107, 10.987, 5.382]]}}, "structure_relaxed_by_dft": {"cubic_cell_side_angstrom": 11.132, "positions_angstrom": {"Hf": [[0.834, 4.423, 1.2], [10.856, 6.407, 9.186], [9.522, 7.327, 1.388], [5.771, 4.206, 4.62], [9.642, 0.028, 9.379], [2.834, 6.183, 9.999], [9.133, 8.685, 7.429]], "Lu": [[4.938, 7.994, 7.582], [1.575, 8.095, 6.878]], "O": [[8.919, 9.231, 1.299], [5.806, 0.484, 5.882], [10.872, 10.061, 10.582], [1.17, 7.453, 10.479], [4.733, 3.404, 0.582], [2.272, 10.078, 7.562], [3.873, 6.803, 0.434], [5.657, 1.16, 1.391], [10.312, 5.32, 5.375], [1.756, 2.805, 10.891], [2.936, 7.974, 3.114], [10.996, 8.265, 8.299], [7.208, 2.618, 5.136], [0.36, 1.048, 9.361], [10.452, 3.086, 0.556], [2.561, 4.461, 2.179], [2.18, 10.052, 1.661], [9.091, 6.682, 8.153], [3.51, 7.754, 5.881], [10.386, 2.978, 6.15], [8.458, 7.413, 5.864], [8.125, 0.203, 10.722], [1.913, 4.038, 5.111], [2.594, 9.711, 10.041], [9.355, 10.733, 7.439], [4.458, 1.821, 8.936], [9.951, 4.4, 9.177], [2.982, 1.579, 2.125], [4.442, 2.925, 3.856], [5.733, 8.74, 5.143], [6.896, 2.32, 8.212], [1.094, 3.297, 8.045], [3.557, 0.711, 10.796], [7.373, 3.544, 10.832], [10.916, 10.161, 3.791], [0.81, 5.939, 7.379], [2.126, 9.782, 4.881], [0.687, 7.485, 4.236], [7.215, 5.455, 8.997], [5.747, 7.705, 9.874], [0.244, 8.405, 1.683], [3.072, 7.301, 8.448], [0.284, 0.433, 6.287], [7.325, 7.267, 0.574], [0.639, 2.92, 2.766], [5.608, 7.718, 2.637], [4.955, 10.109, 8.456], [10.166, 0.491, 1.735], [4.528, 5.701, 4.196], [1.01, 5.064, 10.309], [9.341, 2.106, 9.286], [10.819, 5.824, 1.782], [10.47, 8.791, 5.834], [4.916, 9.634, 0.753], [7.105, 7.902, 7.781], [9.61, 1.366, 4.256], [8.57, 9.047, 9.436], [7.598, 5.173, 5.035], [8.944, 7.191, 3.287], [5.686, 6.067, 6.684], [2.185, 1.472, 4.61], [3.486, 0.988, 7.053], [7.218, 10.697, 2.868], [8.293, 4.199, 7.124], [8.111, 1.935, 1.806], [9.432, 6.72, 10.608], [6.504, 4.102, 2.659], [4.955, 3.444, 6.402], [3.578, 4.397, 9.487], [4.651, 10.668, 3.384], [8.131, 10.199, 5.247], [9.249, 3.779, 3.34]], "Ta": [[6.297, 10.411, 4.506], [5.381, 1.876, 7.145], [2.082, 0.205, 5.927], [1.214, 9.225, 0.055], [4.39, 7.52, 4.191], [3.474, 11.005, 8.884], [2.654, 3.012, 3.436], [7.504, 6.015, 6.901], [8.811, 3.542, 5.166], [8.406, 10.977, 1.392], [3.597, 2.768, 10.428], [0.646, 4.249, 6.429], [5.41, 7.85, 0.758], [10.018, 2.304, 2.356], [7.683, 7.352, 9.718], [10.014, 7.089, 4.749], [0.11, 2.874, 9.662], [1.313, 9.029, 3.209], [8.09, 3.618, 9.041], [6.507, 2.917, 1.28], [4.079, 0.123, 1.63], [9.932, 10.894, 5.233]]}}, "run_times": ["melt and quench on the learned potential PET-MAD-S 1.6 (with VASP's single points, to correct its pressure), 6 runs (100 to 104 atoms): 5,385 to 6,778 s each on 4 vCPUs (AMD EPYC).", "r²SCAN+rVV10 relaxation in VASP, 6 runs (100 to 104 atoms): 1,382 to 7,716 s each on 16 vCPUs (AMD EPYC, Intel Xeon).", "r²SCAN response to a field in VASP, 4 runs (100 to 103 atoms): 2,405 to 3,937 s each on 16 vCPUs (AMD EPYC).", "r²SCAN+rVV10 force constants in VASP, 4 runs (100 to 103 atoms): 575 to 1,331 s each on 16 vCPUs (AMD EPYC, Intel Xeon).", "r²SCAN+rVV10 elastic constants in VASP, 6 runs (100 to 104 atoms): 1,142 to 3,613 s each on 16 vCPUs (AMD EPYC).", "HSE06 levels in VASP, 4 runs (100 to 103 atoms): 374 to 619 s each on 16 vCPUs (AMD EPYC).", "r²SCAN optical spectrum in VASP, 4 runs (100 to 103 atoms): 543 to 1,059 s each on 16 vCPUs (AMD EPYC, Intel Xeon)."]}